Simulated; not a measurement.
{"formula": "Ag4HgCl8", "space_group": "P-1", "property": "electric field gradients and quadrupole couplings", "method": {"name": "r²SCAN+rVV10", "program": "dft", "known_error": "These runs use the DFT code's usual PAW data, as the ground state did."}, "notes": ["The gradients are for atoms at rest. Vzz is the tensor's principal value of largest size. A coupling is the size of eQVzz/h, for the isotope's tabulated quadrupole moment Q (Stone, IAEA, INDC(NDS)-0833, 2021). A site's number counts its element's sites in the structure's order.", "Spin–orbit coupling is left out, which can move the gradients at and beside Hg. In our tests it moved some heavy elements' by next to nothing, and Bi's in Bi₂Se₃ by over half.", "We haven't compared a gradient at Hg with measurement, so the known error doesn't cover it.", "The gradients are those of the magnetic state, whose order, uneven filling of the orbitals or slight distortion can give a site a gradient or an asymmetry that the structure's symmetry forbids. Where it makes a site's atoms differ, the largest is given. An NQR line leaves out the hyperfine field of that order, which would split it.", "The remaining notes are on the crystal's structure and ground state.", "Without a U, r²SCAN+rVV10 can turn an insulating oxide or halide with moments into a metal.", "r²SCAN+rVV10 can give a metal moments that are too large, or that the real one lacks, and can choose the wrong order."], "caution": "Some of these results are doubtful; see the notes after them.", "structure": {"cell": {"a": 7.585, "b": 7.643, "c": 7.613, "alpha": 93.45, "beta": 118.29, "gamma": 117.98}, "sites": [["Ag", "1a", 0, 0, 0], ["Ag", "1c", 0, 0.5, 0], ["Ag", "1d", 0.5, 0, 0], ["Ag", "1e", 0.5, 0.5, 0], ["Hg", "1b", 0, 0, 0.5], ["Cl", "2i", 0.047, 0.7588, 0.7831], ["Cl", "2i", 0.0457, 0.7935, 0.2946], ["Cl", "2i", 0.4729, 0.7012, 0.2405], ["Cl", "2i", 0.491, 0.2581, 0.2064]], "relaxed_in": "r²SCAN+rVV10", "starting_structure": "a calculated one from the Alexandria database"}, "values": {"sites": {"Ag1": {"Vzz_1e21_V_per_m2": -2.37, "asymmetry": 0.52}, "Ag2": {"Vzz_1e21_V_per_m2": 8.23, "asymmetry": 0.04}, "Ag3": {"Vzz_1e21_V_per_m2": -3.82, "asymmetry": 0.11}, "Ag4": {"Vzz_1e21_V_per_m2": -5.01, "asymmetry": 0.16}, "Hg": {"Vzz_1e21_V_per_m2": -38.7, "asymmetry": 0.03, "Vzz_axis": "towards a neighbouring Cl", "isotope": "201Hg", "quadrupole_coupling_size_MHz": 363, "highest_NQR_line_MHz": 181}, "Cl1": {"Vzz_1e21_V_per_m2": 8.16, "asymmetry": 0.85, "isotope": "35Cl", "quadrupole_coupling_size_MHz": 16.1, "highest_NQR_line_MHz": 8.99}, "Cl2": {"Vzz_1e21_V_per_m2": 19.6, "asymmetry": 0.09, "isotope": "35Cl", "quadrupole_coupling_size_MHz": 38.8, "highest_NQR_line_MHz": 19.4}, "Cl3": {"Vzz_1e21_V_per_m2": -11.0, "asymmetry": 0.69, "isotope": "35Cl", "quadrupole_coupling_size_MHz": 21.7, "highest_NQR_line_MHz": 11.7}, "Cl4": {"Vzz_1e21_V_per_m2": -11.1, "asymmetry": 0.44, "isotope": "35Cl", "quadrupole_coupling_size_MHz": 21.9, "highest_NQR_line_MHz": 11.3}}}, "ground_state": {"method": "r²SCAN+rVV10", "program": "dft", "energy_above_hull_meV_per_atom": 45, "magnetic_order": "antiferromagnetic", "kind_of_order_is_decided_in_this_method": false}, "notes_on_the_results": {"notes": ["At Ag1, Ag2, Ag3, Ag4, Cl1, Cl2, Cl3 and Cl4, a coarser mesh of k-points may change the gradient by up to a quarter, or by 0.04 × 10²¹ V/m² where it is small.", "Where the asymmetry is near 1, Vzz's sign and axis say little.", "The remaining notes are on the crystal's structure and ground state.", "The crystal's strongest bonds, judged by their lengths, formed layers before its relaxation, and now form a three-dimensional network.", "The magnetic order is undecided, since the lowest states are too close to rank with confidence."]}, "run_times": {"this_property": ["r²SCAN+rVV10 single point with electric field gradients (26 atoms, 168 k-points, spin-polarised): 3.6 min on 16 vCPUs (Intel Xeon).", "r²SCAN+rVV10 single point with electric field gradients on a coarser k-mesh as a check (26 atoms, 96 k-points, spin-polarised): 5.5 min on 16 vCPUs (Intel Xeon).", "Together these used 2.4 vCPU-hours."]}}